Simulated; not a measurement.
{"property": "binding of a point defect to a dislocation", "host": "AlAs", "host_structure": "zinc-blende", "dislocation": "30° Shockley partial", "burgers_vector": "1/6⟨112⟩, 2.32 Å long", "line": "⟨110⟩", "glide_plane": "{111}", "core": "As core", "form": "glide set, with its core atoms paired along the line", "defect": "Ti in place of Al", "series": ["Substitutes for Al, and its vacancy, at the 30° Shockley partial (As core) in AlAs, by defect", "Ti in place of Al at the dislocations of AlAs, by dislocation"], "definition": "The defect's energy in the perfect crystal less that at its best place found at the core, each over the same cell without it, so that a positive value means attraction. The defect is defined by the atoms added and removed, and may take any shape. The main value has the Fermi level at the middle of each method's own gap, and on each side the charge that HSE06 makes stable there, among those found. The cores' own bands keep their filling.", "cell": "A periodic cell of 576 atoms, 16.1 Å long along the line, has two straight dislocations of opposite sign, joined by a ribbon of intrinsic stacking fault. Each lies 19 Å from the nearest other, and the cell was strained to cancel its mean stress, except along the line. The two cores are chemically unlike, and can carry opposite charges, which shifts each one's electrostatic potential. One dislocation takes the defect.", "method": "Plane-wave PAW DFT in our DFT code, at 0 K, with no vibrations or spin–orbit coupling. Every run has a cutoff of 330 eV (the middle of its fade, and below the program's default for many elements), with our DFT code's larger frozen core for As, and Gaussian smearing of 0.01 eV. r²SCAN relaxed the structures, at its own lattice. The values in HSE06 and a dielectric-dependent r²SCAN hybrid (12.1% exact exchange, which is 1/ε∞ in r²SCAN) are single points on those. Each supercell's energy follows our DFT code's search for lower electronic states, magnetic ones included. The reference is a perfect supercell of 576 atoms with the same length along the line. Forces are under 0.02 eV/Å, at the k-point (¼, ¼, ¼). Charged cells have Kumagai and Oba's correction, with r²SCAN's static permittivity (a mean of 10.3), and the two cells are aligned by the potential at the atoms farthest from the cores. A charge counts only where our own test finds its carriers bound to the defect, and not spread through the cell or along a core. A carrier that only a hybrid's own relaxation would trap is missed.", "search": "At the core the learned potential PET-MAD made 67 relaxations, from unlike sites and from random leaps. At each charge of the main search another learned potential relaxed 47 starts. DFT relaxed 28 structures: the lowest of those and some sites picked for their strain or bonding, and at other charges its own lowest and some with a bond opened. The perfect crystal was searched likewise, with 3 in DFT.", "known_errors": "This kind of calculation missed its small check against measurements. In Si, r²SCAN binds neutral O 44% and neutral B 90% more strongly than measured, and neutral Au 53% more weakly, though measurements average over sites. A weaker check of sites, mostly against images of nitride alloys, passed with 9 of 10: in eight cases in GaN, AlN and diamond (four from one experiment) r²SCAN puts the solute on the observed side of the core, as its size alone would, and in GaN it picks the dislocation that gathers more Al, but not the one that gathers more Mg. Binding energies in other hosts, and the charge levels, are unchecked. In 15 repeats, a cell with 1.8 times the atoms changed r²SCAN's binding by 0.025 eV (3%) on average, and by up to 0.08 eV (20%) for a charged dopant in GaAs. In 5, a longer line changed it by 0.016 eV (1%) on average. In 29 random cases, two searches from different seeds, one twice as wide and neither with exchanges of atoms, gave main values within 0.05 eV in 25. For a vacancy and an interstitial in SiC they differed by 0.6 and 0.7 eV (19 and 66%). In 6 cases the energy at some charge differed by over 0.1 eV, so the other charges and the levels are less sure. On 67 bindings in 14 semiconductors, r²SCAN in VASP differed by 0.024 eV (2%) on average, and at most by 0.18 eV (43%), for Cu in InP. That leaves out five in which VASP ended in another spin state, and those in which it gave no value. In 58 tests of r²SCAN, PBEsol and RPBE on small cells, these settings gave forces within 0.5% of those at 600 eV with the default cores.", "doubts": ["Some of these results are doubtful; see the notes after them."], "charge": {"at_the_core": 0, "in_the_perfect_crystal": 0}, "binding_energy_eV": {"r²SCAN": 0.46, "HSE06": 0.4, "dielectric-dependent r²SCAN hybrid": 0.43}, "by_charge": {"+1": {"r²SCAN at the core": "leaves holes in a band", "r²SCAN in the perfect crystal": "4 As at 2.47–2.48 Å, 0.0 μB"}, "0": {"r²SCAN at the core": "4 As at 2.53–2.55 Å, 1.0 μB", "r²SCAN in the perfect crystal": "4 As at 2.52 Å, 1.0 μB", "binding_eV": {"r²SCAN": 0.46, "HSE06": 0.4}}, "−1": {"r²SCAN at the core": "5 As at 2.44–2.84 Å, 0.0 μB", "r²SCAN in the perfect crystal": "4 As at 2.55 Å, 2.0 μB", "binding_eV": {"r²SCAN": 1.3, "HSE06": 0.87}}, "−2": {"r²SCAN at the core": "5 As at 2.55–2.88 Å, 1.0 μB", "r²SCAN in the perfect crystal": "not calculated"}, "−3": {"r²SCAN at the core": "5 As at 2.53–2.88 Å, 2.0 μB, but not stable while the clean core is neutral, so the core itself may hold these carriers", "r²SCAN in the perfect crystal": "not calculated"}}, "charge_levels": {"about": "Transitions between the charges that count, in eV above the perfect crystal's valence edge, so with no shallow, hydrogen-like ones. HSE06 has only the charges that r²SCAN makes stable, or nearly so, in or near its gap, at the core or in the crystal. The core's are given only within the window in which the clean core stays neutral, as judged by the clean array's bands and by opening a bond to trap two carriers.", "r²SCAN": {"crystal's_gap": 1.81, "in_the_perfect_crystal": {"+1/0": 0.75, "0/−1": 1.54}, "window": [0.69, 1.05], "at_the_core": {"−1/−2": 1.01}}, "HSE06": {"crystal's_gap": 2.09, "in_the_perfect_crystal": {"+1/0": 0.65, "0/−1": 1.69}, "window": [0.68, 1.34], "at_the_core": {"0/−2": 1.1}, "binding_eV_with_the_Fermi_level_at_the_window's_ends": [0.4]}}, "by_place": {"about": "r²SCAN's binding at each unlike place that it relaxed, with the charge 0 there and in the perfect crystal. It leaves out 1 where the defect didn't hold that charge or the other dislocation changed, which may be lower.", "columns": ["x from the core's middle (Å)", "y", "the clean site's volume (% over the crystal's)", "nearest atoms", "binding (eV)"], "rows": [[-2.2, 0.1, 7.2, "4 As at 2.53–2.55 Å", 0.46], [1.8, 0.1, 7.8, "4 As at 2.52–2.55 Å", 0.46], [0.4, 3.3, 5.1, "4 As at 2.50–2.59 Å", 0.26], [0.3, 3.2, 3.2, "4 As at 2.50–2.59 Å", 0.26], [-3.2, 3.3, 0.0, "4 As at 2.53–2.55 Å", 0.19], [2.0, 0.2, -0.8, "4 As at 2.47–2.55 Å", 0.17], [-8.9, 10.0, 0.1, "4 As at 2.52 Å", 0.01, "between the dislocations"], [1.0, -6.7, -2.7, "4 As at 2.48–2.51 Å", -0.01]]}, "structures_in_r²SCAN": {"about": "Of the main states. Atoms are given in Å from the guest, with z along the line, and at the core y normal to {111}. The crystal's nearest neighbours are 2.46 Å apart. A Löwdin charge depends on its basis, and suits only a comparison of the two places.", "clean_core": {"period_ang": 8.03, "in_8.03_ang_of_line": {"rings_of_3_4_5_or_7_atoms": {"5": 3}, "atoms_without_their_four_usual_neighbours": {"As bonded to 3 Al and 1 As": 2}}, "shortest_and_longest_bonds_ang": {"Al–As": [2.41, 2.55], "As–As": [2.53, 2.53]}, "least_and_greatest_bond_angle_deg": [91, 125]}, "at_the_core": {"ang_from_the_core's_middle": 2.3, "side": "level with its middle", "clean_site's_Voronoi_volume_percent_over_the_crystal's": 7.2, "clean_site's_neighbours": {"As": 4}, "electron's_potential_energy_at_the_clean_site_over_the_far_atoms'_eV": -0.46, "nearest_atoms": "4 As at 2.53–2.55 Å", "ang_off_its_site": 0.05, "host_atoms_that_moved_over_0.3_bonds": 0, "Lowdin_charge_e": 0.96, "moment_added_to_the_cell_muB": 1.0, "guest's_Hirshfeld_moment_muB": 0.87, "atoms": ["Ti 0.00 0.00 0.00", "As 0.31 2.44 0.57", "As -1.15 -0.86 2.10", "As 2.04 -1.03 -1.12", "As -1.36 -0.93 -1.95", "Al -0.93 3.23 -1.48", "Al -0.15 -0.03 -3.86", "Al 2.02 -3.43 -0.40", "Al -3.59 -0.01 -1.81", "Al -1.37 -3.33 1.95", "Al -3.48 -0.01 2.19", "As -0.29 -4.18 -0.12", "Al -0.18 0.01 4.22", "Al -1.43 -3.38 -2.10", "As 0.25 2.40 -3.48", "Al -0.93 3.28 2.55", "Al 2.69 3.19 0.86", "Al 4.24 -0.04 -0.75", "As 2.04 -1.06 -3.66", "As -3.29 2.44 -1.56"]}, "in_the_perfect_crystal": {"nearest_atoms": "4 As at 2.52 Å", "ang_off_its_site": 0.0, "host_atoms_that_moved_over_0.3_bonds": 0, "Lowdin_charge_e": 0.95, "moment_added_to_the_cell_muB": 1.0, "guest's_Hirshfeld_moment_muB": 0.91, "relaxation_volume_from_the_cell's_pressure_ang3": 5.6, "atoms": ["Ti 0.00 0.00 0.00", "As 1.20 -0.85 -2.04", "As -0.02 2.52 0.00", "As 1.20 -0.85 2.04", "As -2.38 -0.82 0.00", "Al 0.00 0.00 4.02", "Al 0.00 0.00 -4.02", "Al -2.32 -3.28 0.00", "Al 2.32 3.29 0.00", "Al 1.17 -3.30 -2.02", "Al 3.51 0.00 2.02", "Al 1.17 -3.30 2.02", "Al -1.17 3.31 2.02", "Al 3.51 0.00 -2.02", "Al -1.17 3.30 -2.02", "Al -3.51 0.00 2.02", "Al -3.51 0.00 -2.02"]}}, "notes_on_the_results": {"doubts": ["At the main charge, a state 0.09 eV lower in r²SCAN was set aside, as the other dislocation's bonds had changed in it."]}, "run_times": ["r²SCAN relaxation of the host alone in the dipole's cell, with a search for lower electronic states, in our DFT code (576 atoms): 28 s on one H100.", "a search of a defect's sites and shapes, with the learned potential PET-MAD, 2 runs (576 atoms): 158 to 214 s each on 16 vCPUs (Intel Xeon).", "r²SCAN relaxation of the defect in the dipole's cell, with a search for lower electronic states, in our DFT code, 28 runs (576 atoms): 52 to 208 s each on one H100.", "relaxations with a learned potential, and not DFT, 8 runs (576 atoms): 4 to 14 s each on one shared H100.", "r²SCAN relaxation of the host after the guest has left, in the dipole's cell, with a search for lower electronic states, in our DFT code, 6 runs (576 atoms): 29 to 45 s each on one H100.", "HSE06 single point of the defect in the dipole's cell, with a search for lower electronic states, in our DFT code, 5 runs (576 atoms): 64 to 267 s each on one H100.", "HSE06 single point of the host alone in the dipole's cell, with a search for lower electronic states, in our DFT code (576 atoms): 48 s on one H100.", "r²SCAN relaxation of carriers that the clean core traps, in the dipole's cell, with a search for lower electronic states, in our DFT code, 2 runs (576 atoms): 32 to 42 s each on one H100.", "HSE06 single point of carriers that the clean core traps, in the dipole's cell, with a search for lower electronic states, in our DFT code (576 atoms): 60 s on one H100.", "dielectric-dependent r²SCAN hybrid single point of the defect in the dipole's cell, with a search for lower electronic states, in our DFT code (576 atoms): 211 s on one H100.", "dielectric-dependent r²SCAN hybrid single point of the host alone in the dipole's cell, with a search for lower electronic states, in our DFT code (576 atoms): 67 s on one H100.", "r²SCAN relaxation of the host alone in the perfect supercell, with a search for lower electronic states, in our DFT code (576 atoms): 24 s on one H100.", "r²SCAN relaxation of the defect in the perfect supercell, with a search for lower electronic states, in our DFT code, 3 runs (576 atoms): 47 to 77 s each on one H100.", "HSE06 single point of the defect in the perfect supercell, with a search for lower electronic states, in our DFT code, 3 runs (576 atoms): 61 to 315 s each on one H100.", "HSE06 single point of the host alone in the perfect supercell, with a search for lower electronic states, in our DFT code (576 atoms): 50 s on one H100.", "dielectric-dependent r²SCAN hybrid single point of the defect in the perfect supercell, with a search for lower electronic states, in our DFT code (576 atoms): 279 s on one H100.", "dielectric-dependent r²SCAN hybrid single point of the host alone in the perfect supercell, with a search for lower electronic states, in our DFT code (576 atoms): 72 s on one H100."]}